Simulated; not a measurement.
{"formula": "C10H17AuCuN6O", "space_group": "P-1", "property": "electric field gradients and quadrupole couplings", "method": {"name": "r²SCAN+rVV10", "program": "dft", "known_error": "These runs use the DFT code's usual PAW data, as the ground state did."}, "notes": ["The gradients are for atoms at rest. Vzz is the tensor's principal value of largest size. A coupling is the size of eQVzz/h, for the isotope's tabulated quadrupole moment Q (Stone, IAEA, INDC(NDS)-0833, 2021). A site's number counts its element's sites in the structure's order.", "Spin–orbit coupling is left out, which can move the gradients at and beside Au. In our tests it moved some heavy elements' by next to nothing, and Bi's in Bi₂Se₃ by over half.", "The gradients are those of the magnetic state, whose order, uneven filling of the orbitals or slight distortion can give a site a gradient or an asymmetry that the structure's symmetry forbids. Where it makes a site's atoms differ, the largest is given. An NQR line leaves out the hyperfine field of that order, which would split it.", "Our tests had no ²H, and no ¹⁴N in a molecule. Where water or a CH₃, NH₃ or NH₄ group turns, a measured coupling is an average, and can be far smaller.", "The remaining notes are on the crystal's structure and ground state.", "r²SCAN binds monovalent Cu in oxides too weakly against divalent Cu and the metal, by about 0.1 eV for each Cu atom in our test against measurement. So it makes Cu₂O unstable against CuO and Cu, though the real one is stable.", "Without a U, the gap in r²SCAN+rVV10 of a compound with moments on an open d shell can be several times too narrow.", "r²SCAN+rVV10 can choose the wrong magnetic order, or give one to a crystal that really has none."], "caution": "Some of these results are doubtful; see the notes after them.", "values": {"sites": {"Cu": {"Vzz_1e21_V_per_m2": -8.14, "asymmetry": 0.27, "isotope": "63Cu", "quadrupole_coupling_size_MHz": 43.3, "highest_NQR_line_MHz": 21.9}, "Au": {"Vzz_1e21_V_per_m2": 65.3, "asymmetry": 0.02, "Vzz_axis": "at 90° to its shortest bond (to C)", "isotope": "197Au", "quadrupole_coupling_size_MHz": 864, "highest_NQR_line_MHz": 432}, "C1": {"Vzz_1e21_V_per_m2": 2.73, "asymmetry": 0.23}, "C2": {"Vzz_1e21_V_per_m2": 2.8, "asymmetry": 0.32}, "C3": {"Vzz_1e21_V_per_m2": -4.43, "asymmetry": 0.03}, "C4": {"Vzz_1e21_V_per_m2": -4.32, "asymmetry": 0.03}, "C5": {"Vzz_1e21_V_per_m2": 3.09, "asymmetry": 0.1}, "C6": {"Vzz_1e21_V_per_m2": 3.13, "asymmetry": 0.04}, "C7": {"Vzz_1e21_V_per_m2": 3.21, "asymmetry": 0.08}, "C8": {"Vzz_1e21_V_per_m2": 3.05, "asymmetry": 0.08}, "C9": {"Vzz_1e21_V_per_m2": -4.23, "asymmetry": 0.02}, "C10": {"Vzz_1e21_V_per_m2": -4.47, "asymmetry": 0.03}, "O": {"Vzz_1e21_V_per_m2": 10.7, "asymmetry": 0.92, "isotope": "17O", "quadrupole_coupling_size_MHz": 6.6, "highest_NQR_line_MHz": 1.77}, "N1": {"Vzz_1e21_V_per_m2": -8.67, "asymmetry": 0.1, "isotope": "14N", "quadrupole_coupling_size_MHz": 4.29, "highest_NQR_line_MHz": 3.32}, "N2": {"Vzz_1e21_V_per_m2": -7.71, "asymmetry": 0.08, "isotope": "14N", "quadrupole_coupling_size_MHz": 3.81, "highest_NQR_line_MHz": 2.93}, "N3": {"Vzz_1e21_V_per_m2": -6.9, "asymmetry": 0.04, "isotope": "14N", "quadrupole_coupling_size_MHz": 3.41, "highest_NQR_line_MHz": 2.59}, "N4": {"Vzz_1e21_V_per_m2": -6.97, "asymmetry": 0.04, "isotope": "14N", "quadrupole_coupling_size_MHz": 3.45, "highest_NQR_line_MHz": 2.62}, "N5": {"Vzz_1e21_V_per_m2": -8.85, "asymmetry": 0.1, "isotope": "14N", "quadrupole_coupling_size_MHz": 4.37, "highest_NQR_line_MHz": 3.39}, "N6": {"Vzz_1e21_V_per_m2": -8.53, "asymmetry": 0.12, "isotope": "14N", "quadrupole_coupling_size_MHz": 4.22, "highest_NQR_line_MHz": 3.29}, "H1": {"Vzz_1e21_V_per_m2": 2.62, "asymmetry": 0.06, "isotope": "2H", "quadrupole_coupling_size_MHz": 0.181, "highest_NQR_line_MHz": 0.139}, "H2": {"Vzz_1e21_V_per_m2": 2.58, "asymmetry": 0.06, "isotope": "2H", "quadrupole_coupling_size_MHz": 0.178, "highest_NQR_line_MHz": 0.136}, "H3": {"Vzz_1e21_V_per_m2": 2.55, "asymmetry": 0.05, "isotope": "2H", "quadrupole_coupling_size_MHz": 0.176, "highest_NQR_line_MHz": 0.134}, "H4": {"Vzz_1e21_V_per_m2": 2.67, "asymmetry": 0.07, "isotope": "2H", "quadrupole_coupling_size_MHz": 0.185, "highest_NQR_line_MHz": 0.142}, "H5": {"Vzz_1e21_V_per_m2": 2.66, "asymmetry": 0.07, "isotope": "2H", "quadrupole_coupling_size_MHz": 0.184, "highest_NQR_line_MHz": 0.141}, "H6": {"Vzz_1e21_V_per_m2": 2.54, "asymmetry": 0.05, "isotope": "2H", "quadrupole_coupling_size_MHz": 0.175, "highest_NQR_line_MHz": 0.134}, "H7": {"Vzz_1e21_V_per_m2": 2.62, "asymmetry": 0.09, "isotope": "2H", "quadrupole_coupling_size_MHz": 0.181, "highest_NQR_line_MHz": 0.14}, "H8": {"Vzz_1e21_V_per_m2": 4.11, "asymmetry": 0.06, "isotope": "2H", "quadrupole_coupling_size_MHz": 0.284, "highest_NQR_line_MHz": 0.217}, "H9": {"Vzz_1e21_V_per_m2": 2.71, "asymmetry": 0.08, "isotope": "2H", "quadrupole_coupling_size_MHz": 0.187, "highest_NQR_line_MHz": 0.144}, "H10": {"Vzz_1e21_V_per_m2": 2.56, "asymmetry": 0.07, "isotope": "2H", "quadrupole_coupling_size_MHz": 0.177, "highest_NQR_line_MHz": 0.136}, "H11": {"Vzz_1e21_V_per_m2": 2.64, "asymmetry": 0.08, "isotope": "2H", "quadrupole_coupling_size_MHz": 0.183, "highest_NQR_line_MHz": 0.14}, "H12": {"Vzz_1e21_V_per_m2": 2.53, "asymmetry": 0.07, "isotope": "2H", "quadrupole_coupling_size_MHz": 0.175, "highest_NQR_line_MHz": 0.134}, "H13": {"Vzz_1e21_V_per_m2": 2.65, "asymmetry": 0.07, "isotope": "2H", "quadrupole_coupling_size_MHz": 0.183, "highest_NQR_line_MHz": 0.141}, "H14": {"Vzz_1e21_V_per_m2": 2.67, "asymmetry": 0.08, "isotope": "2H", "quadrupole_coupling_size_MHz": 0.184, "highest_NQR_line_MHz": 0.142}, "H15": {"Vzz_1e21_V_per_m2": 2.53, "asymmetry": 0.07, "isotope": "2H", "quadrupole_coupling_size_MHz": 0.175, "highest_NQR_line_MHz": 0.134}, "H16": {"Vzz_1e21_V_per_m2": 2.59, "asymmetry": 0.07, "isotope": "2H", "quadrupole_coupling_size_MHz": 0.179, "highest_NQR_line_MHz": 0.138}, "H17": {"Vzz_1e21_V_per_m2": 2.55, "asymmetry": 0.07, "isotope": "2H", "quadrupole_coupling_size_MHz": 0.176, "highest_NQR_line_MHz": 0.135}}}, "structure": {"cell": {"a": 8.229, "b": 9.976, "c": 10.027, "alpha": 66.08, "beta": 77.47, "gamma": 80.81}, "sites": [["Cu", "2i", 0.0142, 0.3379, 0.0695], ["Au", "2i", 0.2794, 0.4268, 0.5315], ["C", "2i", 0.0398, 0.9617, 0.788], ["C", "2i", 0.1027, 0.0551, 0.2755], ["C", "2i", 0.1332, 0.6138, 0.4922], ["C", "2i", 0.1439, 0.3488, 0.733], ["C", "2i", 0.2576, 0.82, 0.929], ["C", "2i", 0.2539, 0.8085, 0.6961], ["C", "2i", 0.2864, 0.2384, 0.2413], ["C", "2i", 0.3167, 0.1339, 0.0584], ["C", "2i", 0.4196, 0.2359, 0.583], ["C", "2i", 0.4196, 0.5028, 0.3306], ["O", "2i", 0.1556, 0.5001, 0.992], ["N", "2i", 0.0398, 0.7165, 0.4785], ["N", "2i", 0.067, 0.3037, 0.8509], ["N", "2i", 0.1478, 0.8223, 0.8299], ["N", "2i", 0.1954, 0.1816, 0.1658], ["N", "2i", 0.4986, 0.1242, 0.619], ["N", "2i", 0.5086, 0.5414, 0.2179], ["H", "2i", 0.0076, 0.0161, 0.1118], ["H", "2i", 0.0555, 0.078, 0.3752], ["H", "2i", 0.112, 0.0532, 0.7088], ["H", "2i", 0.1822, 0.8294, 0.0289], ["H", "2i", 0.1779, 0.8076, 0.6205], ["H", "2i", 0.1866, 0.9547, 0.3059], ["H", "2i", 0.1963, 0.2786, 0.3166], ["H", "2i", 0.2521, 0.4912, 0.9204], ["H", "2i", 0.2523, 0.0908, 0.0022], ["H", "2i", 0.3383, 0.911, 0.8716], ["H", "2i", 0.3335, 0.7156, 0.9608], ["H", "2i", 0.3333, 0.9005, 0.6397], ["H", "2i", 0.3327, 0.7059, 0.7284], ["H", "2i", 0.3552, 0.3297, 0.159], ["H", "2i", 0.3716, 0.1507, 0.3037], ["H", "2i", 0.3819, 0.2275, 0.9759], ["H", "2i", 0.4061, 0.0479, 0.1171]], "relaxed_in": "r²SCAN+rVV10", "starting_structure": "a measured one from the Crystallography Open Database"}, "ground_state": {"method": "r²SCAN+rVV10", "program": "dft", "energy_above_hull_meV_per_atom": 291, "magnetic_order": "antiferromagnetic"}, "notes_on_the_results": {"notes": ["By Löwdin's projections in the DFT code, Au's d orbitals hold 9.08 electrons, and dxy + dx²−y² − (dxz + dyz)/2 − dz² is −0.59, with z along the axis of Vzz. These counts move charge from anions to cations, so they compare only between sites with like neighbours, and to about 0.03 electron. A positive imbalance makes Vzz more positive, but uneven p orbitals, which aren't counted, often outweigh it.", "The gradient at Au is less sure than the known error says. Those of linear gold(I) were 11 to 38% too small, and those of square-planar gold(III) up to 1.9 mm/s off, most of all where the measured one is near zero.", "Where the asymmetry is near 1, Vzz's sign and axis say little.", "The remaining notes are on the crystal's structure and ground state.", "Its volume ends 8% smaller than in the measured structure from which it began. The calculation leaves out thermal and zero-point expansion."]}, "run_times": {"this_property": ["r²SCAN+rVV10 single point with electric field gradients (144 atoms, 32 k-points, spin-polarised): 3.7 min on 16 vCPUs (Intel Xeon).", "r²SCAN+rVV10 single point (144 atoms, 32 k-points, spin-polarised): 10 min on 16 vCPUs (Intel Xeon).", "Together these used 3.7 vCPU-hours."]}}